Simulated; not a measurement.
{"series": "desorption of a group V dimer, as the strain changes (reaction: 2 Sb (top layer) → Sb₂(g) + a dimer vacancy; crystal: Si; face: (001)-2×1; cover of the other sites: none; top layers: one whole layer of the element that leaves; at the two atoms of one dimer (bare Sb and bare Sb))", "what_changes": "the strain", "about": "These values are gathered from the members' own records, and the series may have further members that aren't given here. A pair of members is compared in the methods that have both. The methods disagree on it if two put it in opposite orders, each by more than any stated margin, and it's otherwise too close to tell if one is within that margin. Signs are counted likewise. A percentage is null where the mean size is within the margin. Agreement between methods doesn't show that they're right.", "quantities": [{"quantity": "the reaction energy, in eV", "methods_and_checks": ["Plane-wave PAW DFT on slabs in the DFT code, with no zero-point terms. A learned potential proposed the structures, r²SCAN+rVV10 converged them, and any other method is a single point on those. This sort of step hasn't been checked against measurements. Where 17 of our saddles' energies from the gas were set against experiments, mostly for small molecules on silicon and metals, r²SCAN+rVV10 was off by 0.38 eV on average (70% of their mean size), and too low in 16. On the same structures the error was 0.30 eV (55%) in rev-vdW-DF2, 0.28 eV (51%) in RPBE. RPBE has no dispersion term, so can put a state that dispersion binds, as it does a large adsorbed molecule, far too high. The methods' agreement is therefore also counted without it."], "members": [{"member": "strained by −3.0% in its plane", "note": "Its own record lists a doubt.", "r²SCAN+rVV10": 3.66, "HSE06-D3(BJ)": 4.65, "rev-vdW-DF2": 3.07, "RPBE": 1.85}, {"member": "none", "note": "Its own record lists a doubt.", "r²SCAN+rVV10": 4.97, "HSE06-D3(BJ)": 5.84, "rev-vdW-DF2": 4.28, "RPBE": 3.15, "ωB97M-V": 5.62}, {"member": "strained by +3.0% in its plane", "note": "Its own record lists a doubt.", "r²SCAN+rVV10": 6.04, "HSE06-D3(BJ)": 6.66, "rev-vdW-DF2": 5.27, "RPBE": 4.23}], "agreement": {"margin": 0.03, "all methods but RPBE": {"on_each_member's_sign": {"agree": 3, "disagree": 0}, "on_each_pair's_order": {"agree": 3, "disagree": 0}}, "all methods": {"on_each_member's_sign": {"agree": 3, "disagree": 0}, "on_each_pair's_order": {"agree": 3, "disagree": 0}}, "HSE06-D3(BJ) against r²SCAN+rVV10": {"on_each_member's_sign": {"agree": 3, "disagree": 0}, "on_each_pair's_order": {"agree": 3, "disagree": 0}, "mean_difference": 0.827, "mean_absolute_difference_as_percent_of_the_mean_size": 16.9, "mean_absolute_difference_in_changes_between_members_as_percent_of_their_mean_size": 15.5}, "rev-vdW-DF2 against r²SCAN+rVV10": {"on_each_member's_sign": {"agree": 3, "disagree": 0}, "on_each_pair's_order": {"agree": 3, "disagree": 0}, "mean_difference": -0.683, "mean_absolute_difference_as_percent_of_the_mean_size": 14.0, "mean_absolute_difference_in_changes_between_members_as_percent_of_their_mean_size": 7.6}, "RPBE against r²SCAN+rVV10": {"on_each_member's_sign": {"agree": 3, "disagree": 0}, "on_each_pair's_order": {"agree": 3, "disagree": 0}, "mean_difference": -1.81, "mean_absolute_difference_as_percent_of_the_mean_size": 37.1, "mean_absolute_difference_in_changes_between_members_as_percent_of_their_mean_size": 0.4}}}]}